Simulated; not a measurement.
{"material": "amorphous SiO₂/largely crystalline HfO₂ with an oxide layer of 75% Dy and 25% Na", "family": "dipole layers between amorphous silica and largely crystalline hafnia", "design": {"dopant": "Na", "codopant": "Dy", "share": 75}, "added_cations_1e14_per_cm2": {"Dy": 5.44, "Na": 1.81}, "method": "Learned potentials made this structure. NEP89 quenched the two films, and PET-MAD relaxed them, and then, with every mass set to 25 u, melted the middle of the stack at 5000 K, held it at 3200 K for 4.5 ps, cooled it to 1400 K in 9 ps and then to 100 K, and relaxed it. r²SCAN in our DFT code at 500 eV (PAW, Γ point, dipole correction) then relaxed it for up to 12 steps, towards 0.12 eV/Å. Atoms tagged 0 stayed where the potentials put them, and those tagged 2 moved as one body. The undoped stacks' and crystalline oxides' values were calculated beforehand in our DFT code, with the same PAW files. A threshold shift is the vacuum step of a blank, which is the same stack with a layer of HfO₂, less this stack's. The learned potential is poor for open 4f shells, so it melted Y in place of Dy, and only the DFT relaxation tells the two apart. There Dy is trivalent, with its 4f electrons held in the core, so their levels are left out of the gap.", "check_against_measurements": "This method missed its check: for six elements, differences between mean shifts were 0.32 V off, where 0.25 was allowed and predicting no change gives 0.44. That supports a large change's direction, and not its size. The other quantities are unchecked. Measured with Dy alone, in other stacks: about −0.25 V from a 1 nm cap, of which an unknown share reached the interface (Van Elshocht et al., Journal of Vacuum Science and Technology B 27, 209, 2009). No measured shift was compared for Na.", "limits": "There is no silicon channel, gate metal or fixed charge, and the layer was put at the interface by hand. The potentials have no explicit long-range electrostatics. PET-MAD's energies favour large dipoles more than r²SCAN's do, so it probably exaggerates differences between layers. The slab's free faces can set its gap. The melt's height is fixed by an assumed volume for each oxide, which the added thickness mostly repeats.", "note": "This is one small glass. Its step scatters from glass to glass by 0.6 to 1.2 V, depending on the layer, so only the mean of many is a prediction. A state's shares are as our DFT code divides it among the atoms, and another division would give other shares.", "caution": "Some of these results are doubtful; see the notes after them.", "zero_of_the_shifts": "The blank only adds HfO₂ to HfO₂, which should shift nothing, yet its vacuum step lies 0.26 ± 0.05 V from that of the stack with no layer, for an unknown cause. So the zero of these shifts is unsure by about that much, and those from the blank were mostly more negative than the measured ones.", "threshold_shift_of_all_cells_V": {"mean": -0.84, "standard_error": 0.089, "cells": 127, "mean_from_the_stack_with_no_layer": -0.579}, "r2SCAN": {"vacuum_step_hafnia_less_silica_eV": -1.526, "slab_gap_eV": 4.015, "highest_filled_state_shares": {"O": 0.94, "Si": 0.03, "Hf": 0.01, "Dy": 0.02, "Na": 0.0}, "lowest_empty_state_shares": {"O": 0.51, "Si": 0.01, "Hf": 0.25, "Dy": 0.21, "Na": 0.02}, "threshold_shift_V": 0.778, "largest_force_left_eV_per_angstrom": 0.107, "dopants": {"Dy": {"effective_coordination_number": 5.47, "oxygen_bond_angstrom": 2.265, "share_of_its_oxygens_on_Si": 0.38, "share_of_its_oxygens_on_Hf": 0.79}, "Na": {"effective_coordination_number": 4.08, "oxygen_bond_angstrom": 2.422, "share_of_its_oxygens_on_Si": 0.44, "share_of_its_oxygens_on_Hf": 0.56}}, "Si_O_Si_bridges": 43, "oxygens_on_one_Si": 10, "O_O_bonds": 0}, "structure_from_the_learned_potentials": {"cell_angstrom": [10.5, 10.5, 29.0], "elements": "O Si Si O Si Si O O O O O O O O Si Si O Si O O Si O Si O O O O O O O O O Si Si Si Si O Si O O O O O O O O O Si Si Si O O Si O Si Si Si O O Si O Si O O O O O O O O Si O O O O Hf O Hf Hf O O Hf O O Hf O O O O O O O O O Hf O O O O Hf Hf O Hf Hf Hf O O Hf O Hf O O Hf Hf Hf O Hf O Hf Hf O Hf O O O O O O O O O O O O Hf O O Hf O O Hf Hf O O O O O O O Dy Dy O O Dy O Na Dy Dy O Dy Na O", "tags": "001111010100100111101010100001111000001110011111100001000101111000001001212112212111211222221112121212211222212222211212111111122121111222211212111111111111111111", "positions_angstrom": [[3.792, 8.636, 7.747], [7.759, 6.128, 6.014], [9.812, 1.314, 9.617], [5.219, 10.033, 12.366], [0.124, 8.737, 9.161], [5.561, 0.551, 13.603], [2.529, 9.743, 5.818], [4.171, 4.969, 9.935], [0.84, 8.974, 7.621], [9.678, 7.392, 9.057], [9.82, 1.981, 8.149], [0.315, 0.647, 6.129], [6.561, 10.403, 14.713], [5.934, 2.507, 5.723], [5.158, 8.145, 8.488], [6.168, 3.567, 12.919], [10.046, 3.933, 11.621], [3.208, 1.162, 9.184], [10.125, 1.751, 13.1], [5.305, 6.587, 8.106], [1.192, 8.654, 12.123], [7.894, 6.068, 7.625], [2.865, 8.247, 14.597], [7.062, 10.428, 5.678], [5.895, 2.891, 9.947], [6.581, 5.103, 5.566], [7.075, 1.338, 7.876], [5.059, 8.904, 5.44], [7.426, 7.683, 5.605], [5.117, 8.454, 10.083], [2.504, 7.938, 13.002], [6.238, 0.303, 10.174], [8.609, 3.733, 10.886], [0.003, 4.905, 6.153], [1.467, 10.311, 6.903], [2.9, 5.617, 5.947], [6.392, 8.9, 7.746], [5.436, 4.038, 6.031], [4.716, 3.652, 12.095], [4.356, 8.678, 15.187], [8.557, 2.169, 10.318], [0.161, 3.307, 6.0], [8.515, 2.015, 5.827], [7.423, 3.964, 11.956], [1.119, 8.463, 10.457], [0.568, 1.76, 10.549], [3.176, 2.577, 10.037], [0.433, 2.612, 11.972], [6.076, 1.505, 9.108], [7.073, 1.446, 6.257], [10.377, 5.223, 7.752], [4.625, 1.343, 8.455], [3.629, 8.592, 6.111], [8.604, 4.91, 9.771], [6.535, 8.962, 6.107], [9.963, 1.967, 6.529], [4.356, 5.309, 8.371], [1.336, 10.195, 12.454], [9.2, 5.596, 5.432], [4.468, 3.463, 10.495], [3.52, 0.002, 10.309], [4.993, 9.939, 10.764], [9.806, 10.168, 9.469], [1.372, 5.433, 5.479], [4.016, 4.548, 5.36], [2.956, 5.472, 7.572], [5.168, 4.098, 7.646], [2.117, 0.875, 7.976], [1.846, 2.943, 12.666], [3.246, 7.139, 5.539], [9.157, 5.873, 8.605], [5.431, 1.45, 16.937], [4.198, 7.388, 23.64], [2.263, 3.815, 17.779], [0.701, 10.202, 23.595], [5.983, 10.118, 19.486], [4.202, 8.915, 19.984], [0.7, 3.582, 22.105], [4.201, 8.834, 22.118], [0.404, 7.82, 15.938], [5.952, 4.997, 21.624], [2.384, 4.964, 19.525], [9.68, 5.656, 15.253], [2.74, 6.817, 15.435], [4.2, 3.582, 22.107], [9.608, 2.808, 18.195], [9.24, 9.597, 14.992], [5.952, 10.247, 21.634], [0.7, 4.948, 23.58], [7.698, 10.202, 23.595], [7.702, 4.949, 23.58], [2.45, 4.996, 21.624], [7.669, 3.643, 20.049], [8.997, 8.7, 17.668], [2.5, 9.953, 19.466], [7.698, 2.144, 23.636], [5.808, 3.649, 17.925], [7.698, 7.389, 23.639], [6.091, 4.536, 14.165], [5.949, 6.244, 23.21], [7.517, 2.45, 17.595], [4.198, 2.142, 23.638], [0.7, 8.836, 22.121], [0.918, 2.261, 17.496], [4.173, 0.052, 16.226], [2.451, 2.467, 21.823], [9.45, 7.721, 21.829], [7.7, 8.835, 22.119], [9.449, 10.248, 21.639], [6.38, 5.141, 19.246], [5.949, 7.721, 21.827], [2.449, 10.248, 21.636], [9.449, 6.243, 23.21], [9.448, 1.0, 23.219], [2.45, 6.244, 23.21], [0.689, 8.792, 19.934], [7.511, 9.323, 16.295], [0.7, 2.144, 23.635], [9.36, 4.596, 19.401], [5.949, 0.997, 23.217], [7.638, 8.984, 20.002], [9.548, 7.573, 14.536], [5.829, 6.336, 17.792], [2.084, 9.638, 15.091], [0.962, 0.642, 18.575], [2.629, 6.461, 18.321], [8.004, 4.684, 17.827], [9.449, 2.469, 21.825], [4.204, 10.2, 23.592], [10.416, 7.855, 12.772], [4.201, 4.948, 23.581], [2.866, 1.566, 16.746], [0.739, 3.845, 19.996], [2.922, 9.411, 17.582], [9.323, 7.846, 19.403], [9.451, 4.996, 21.623], [5.948, 2.468, 21.824], [7.699, 3.583, 22.106], [2.45, 7.722, 21.828], [4.124, 4.013, 19.82], [4.16, 2.529, 18.101], [2.45, 0.999, 23.218], [7.051, 1.166, 19.162], [0.7, 7.388, 23.639], [0.347, 1.445, 15.785], [4.137, 0.909, 14.304], [8.274, 0.653, 16.789], [10.452, 6.176, 18.647], [6.398, 1.924, 13.202], [4.19, 7.52, 17.238], [1.788, 1.085, 13.942], [8.054, 6.297, 19.765], [4.011, 0.952, 19.327], [8.629, 1.349, 14.623], [7.889, 3.039, 15.694], [2.91, 4.995, 12.903], [7.47, 5.235, 15.766], [0.312, 9.805, 16.651], [7.632, 7.512, 15.3], [1.005, 5.978, 16.634], [9.282, 0.996, 19.814], [5.757, 9.363, 17.474]]}, "structure_after_r2SCAN": {"cell_angstrom": [10.5, 10.5, 29.0], "elements": "O Si Si O Si Si O O O O O O O O Si Si O Si O O Si O Si O O O O O O O O O Si Si Si Si O Si O O O O O O O O O Si Si Si O O Si O Si Si Si O O Si O Si O O O O O O O O Si O O O O Hf O Hf Hf O O Hf O O Hf O O O O O O O O O Hf O O O O Hf Hf O Hf Hf Hf O O Hf O Hf O O Hf Hf Hf O Hf O Hf Hf O Hf O O O O O O O O O O O O Hf O O Hf O O Hf Hf O O O O O O O Dy Dy O O Dy O Na Dy Dy O Dy Na O", "tags": "001111010100100111101010100001111000001110011111100001000101111000001001212112212111211222221112121212211222212222211212111111122121111222211212111111111111111111", "positions_angstrom": [[3.792, 8.636, 7.747], [7.759, 6.128, 6.014], [9.795, 1.296, 9.608], [5.141, 9.839, 12.289], [0.091, 8.721, 9.11], [5.445, 0.343, 13.521], [2.529, 9.743, 5.818], [4.166, 4.963, 9.928], [0.84, 8.974, 7.621], [9.616, 7.404, 9.021], [9.82, 1.981, 8.149], [0.315, 0.647, 6.129], [6.466, 10.116, 14.544], [5.934, 2.507, 5.723], [5.158, 8.145, 8.488], [6.066, 3.36, 12.853], [9.98, 3.86, 11.674], [3.202, 1.158, 9.163], [10.042, 1.58, 13.022], [5.305, 6.587, 8.106], [1.087, 8.432, 11.986], [7.894, 6.068, 7.625], [2.719, 7.878, 14.377], [7.062, 10.428, 5.678], [5.881, 2.893, 9.917], [6.581, 5.103, 5.566], [7.075, 1.338, 7.876], [5.059, 8.904, 5.44], [7.426, 7.683, 5.605], [5.102, 8.406, 10.069], [2.386, 7.651, 12.782], [6.203, 0.282, 10.167], [8.566, 3.693, 10.888], [0.003, 4.905, 6.153], [1.467, 10.311, 6.903], [2.9, 5.617, 5.947], [6.392, 8.9, 7.746], [5.436, 4.038, 6.031], [4.63, 3.525, 12.039], [4.218, 8.27, 14.956], [8.518, 2.14, 10.285], [0.161, 3.307, 6.0], [8.515, 2.015, 5.827], [7.355, 3.85, 11.964], [1.117, 8.355, 10.332], [0.54, 1.742, 10.547], [3.131, 2.578, 9.984], [0.367, 2.532, 12.001], [6.075, 1.496, 9.108], [7.073, 1.446, 6.257], [10.377, 5.223, 7.752], [4.625, 1.343, 8.455], [3.629, 8.592, 6.111], [8.613, 4.901, 9.792], [6.535, 8.962, 6.107], [9.963, 1.967, 6.529], [4.356, 5.309, 8.371], [1.191, 9.958, 12.394], [9.2, 5.596, 5.432], [4.432, 3.442, 10.439], [3.492, -0.015, 10.27], [4.954, 9.891, 10.706], [9.791, 10.153, 9.451], [1.372, 5.433, 5.479], [4.016, 4.548, 5.36], [2.956, 5.472, 7.572], [5.168, 4.098, 7.646], [2.117, 0.875, 7.976], [1.76, 2.811, 12.755], [3.246, 7.139, 5.539], [9.157, 5.873, 8.605], [5.226, 0.983, 16.739], [3.958, 6.836, 23.357], [2.045, 3.363, 17.506], [0.46, 9.65, 23.312], [5.755, 9.606, 19.227], [3.977, 8.371, 19.707], [0.46, 3.03, 21.822], [3.96, 8.282, 21.835], [0.276, 7.399, 15.648], [5.712, 4.445, 21.341], [2.136, 4.494, 19.241], [9.513, 5.27, 15.012], [2.595, 6.395, 15.136], [3.959, 3.029, 21.825], [9.364, 2.314, 17.976], [9.096, 9.193, 14.783], [5.711, 9.695, 21.351], [0.459, 4.396, 23.298], [7.457, 9.649, 23.312], [7.462, 4.397, 23.298], [2.21, 4.444, 21.342], [7.435, 3.129, 19.774], [8.834, 8.223, 17.408], [2.276, 9.428, 19.212], [7.457, 1.592, 23.353], [5.573, 3.188, 17.712], [7.457, 6.836, 23.356], [5.892, 4.258, 14.137], [5.708, 5.692, 22.928], [7.279, 1.994, 17.376], [3.957, 1.59, 23.356], [0.46, 8.284, 21.838], [0.692, 1.81, 17.347], [3.958, -0.415, 16.044], [2.21, 1.915, 21.54], [9.21, 7.169, 21.546], [7.459, 8.283, 21.836], [9.208, 9.696, 21.356], [6.173, 4.667, 19.011], [5.708, 7.169, 21.545], [2.208, 9.696, 21.353], [9.208, 5.69, 22.928], [9.208, 0.448, 22.937], [2.209, 5.691, 22.928], [0.463, 8.258, 19.658], [7.343, 8.917, 16.059], [0.459, 1.592, 23.352], [9.146, 4.089, 19.152], [5.708, 0.444, 22.934], [7.412, 8.46, 19.714], [9.386, 7.19, 14.273], [5.691, 5.883, 17.549], [1.967, 9.265, 14.91], [0.76, 0.157, 18.371], [2.461, 5.978, 18.028], [7.782, 4.199, 17.614], [9.208, 1.917, 21.542], [3.963, 9.648, 23.309], [10.295, 7.596, 12.546], [3.96, 4.395, 23.298], [2.633, 1.102, 16.529], [0.532, 3.294, 19.706], [2.701, 8.895, 17.34], [9.109, 7.337, 19.127], [9.21, 4.444, 21.34], [5.707, 1.916, 21.541], [7.458, 3.031, 21.823], [2.21, 7.17, 21.545], [3.842, 3.484, 19.568], [3.937, 2.053, 17.88], [2.209, 0.446, 22.935], [6.809, 0.658, 18.928], [0.459, 6.836, 23.356], [0.143, 1.029, 15.623], [4.001, 0.612, 14.201], [8.137, 0.211, 16.609], [10.266, 5.653, 18.374], [6.249, 1.714, 13.075], [4.034, 7.044, 16.971], [1.668, 0.838, 13.885], [7.855, 5.795, 19.526], [3.781, 0.431, 19.067], [8.539, 0.972, 14.468], [7.694, 2.624, 15.503], [2.919, 4.842, 13.032], [7.345, 4.884, 15.614], [0.144, 9.361, 16.428], [7.48, 7.134, 15.051], [0.834, 5.534, 16.335], [9.036, 0.387, 19.488], [5.562, 8.886, 17.218]]}, "notes_on_the_results": {"known_limit": "Where our DFT code holds a lanthanide's 4f shell in the core, it uses pslibrary's PAW files with an added f projector. That projector was set by agreement with VASP, so a repeat in VASP isn't wholly independent. "}, "run_times": ["melt and quench of 2 cells with the learned potential PET-MAD, 64 runs (162 atoms): 2,286 to 7,151 s each on 4 vCPUs (AMD EPYC, Intel Xeon).", "r²SCAN relaxation in our DFT code, 127 runs (162 atoms): 120 to 1,140 s each on 16 vCPUs (AMD EPYC, Intel Xeon).", "HSE06 single point in our DFT code, 4 runs (162 atoms): 818 to 1,476 s each on 16 vCPUs (Intel Xeon)."]}